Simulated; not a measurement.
{"series": "Sb adatoms at steps of Al", "what_changes": "the step", "about": "These values are gathered from the members' own records, and the series may have further members that aren't given here. A pair of members is compared in the methods that have both. The methods disagree on it if two put it in opposite orders, each by more than any stated margin, and it's otherwise too close to tell if one is within that margin. Signs are counted likewise. A percentage is null where the mean size is within the margin. Agreement between methods doesn't show that they're right.", "quantities": [{"quantity": "barrier for hopping along the step's foot, in eV", "methods_and_checks": ["Plane-wave PAW in the DFT code. Sites and paths were searched on a learned potential that was corrected to each member's first method, and were converged in every semilocal one, while any hybrid's values are single points. The steps lie only four to six rows apart, and wider terraces weren't tried. That, the slab's thinness and its k-mesh can each move a small value by a large part of itself. A barrier for hopping is the highest saddle on the lowest route that was found from the adatom's lowest site to a copy of it, less that site's energy. Against 5 measured barriers along steps, r²SCAN+rVV10's median error is 35% (0.27 eV), and against 10 measured Ehrlich–Schwoebel barriers it is 0.15 eV (120% of their mean size), with 0.68 eV the worst. PBEsol's are 39% and 136%, and RPBE's 30% and 98%. Always guessing the median measured value would err by 18% and 0.05 eV (44%), so both miss our marks. It was noticed afterwards that one measured descent probably counts from a trap at the step's brink. Counted so, r²SCAN+rVV10's median error falls to 0.10 eV (85%), which still misses. Real steps have kinks, at which descent can be easier."], "members": [{"member": "a B step (with a triangular microfacet) of Al(111)", "r²SCAN+rVV10": 0.526, "PBEsol": 0.563, "RPBE": 0.482}, {"member": "a close-packed step of Al(100)", "r²SCAN+rVV10": 0.424, "PBEsol": 0.383, "RPBE": 0.365}, {"member": "an A step (with a square microfacet) of Al(111)", "r²SCAN+rVV10": 0.405, "PBEsol": 0.356, "RPBE": 0.361}], "agreement": {"margin": 0.02, "all methods": {"on_each_member's_sign": {"agree": 3, "disagree": 0}, "on_each_pair's_order": {"agree": 2, "disagree": 0, "too_close_to_tell": 1}}, "PBEsol against r²SCAN+rVV10": {"on_each_member's_sign": {"agree": 3, "disagree": 0}, "on_each_pair's_order": {"agree": 2, "disagree": 0, "too_close_to_tell": 1}, "mean_difference": -0.0177, "mean_absolute_difference_as_percent_of_the_mean_size": 9.4, "mean_absolute_difference_in_changes_between_members_as_percent_of_their_mean_size": 71.1}, "RPBE against r²SCAN+rVV10": {"on_each_member's_sign": {"agree": 3, "disagree": 0}, "on_each_pair's_order": {"agree": 2, "disagree": 0, "too_close_to_tell": 1}, "mean_difference": -0.049, "mean_absolute_difference_as_percent_of_the_mean_size": 10.8, "mean_absolute_difference_in_changes_between_members_as_percent_of_their_mean_size": 12.4}}}, {"quantity": "Ehrlich–Schwoebel barrier, by a hop, in eV", "methods_and_checks": ["Plane-wave PAW in the DFT code. Sites and paths were searched on a learned potential that was corrected to each member's first method, and were converged in every semilocal one, while any hybrid's values are single points. The steps lie only four to six rows apart, and wider terraces weren't tried. That, the slab's thinness and its k-mesh can each move a small value by a large part of itself. An Ehrlich–Schwoebel barrier is the descent's saddle less that of the terrace's hop. Against 5 measured barriers along steps, r²SCAN+rVV10's median error is 35% (0.27 eV), and against 10 measured Ehrlich–Schwoebel barriers it is 0.15 eV (120% of their mean size), with 0.68 eV the worst. PBEsol's are 39% and 136%, and RPBE's 30% and 98%. Always guessing the median measured value would err by 18% and 0.05 eV (44%), so both miss our marks. It was noticed afterwards that one measured descent probably counts from a trap at the step's brink. Counted so, r²SCAN+rVV10's median error falls to 0.10 eV (85%), which still misses. Real steps have kinks, at which descent can be easier."], "members": [{"member": "a B step (with a triangular microfacet) of Al(111)", "r²SCAN+rVV10": 0.08, "PBEsol": 0.105, "RPBE": -0.004}, {"member": "a close-packed step of Al(100)", "r²SCAN+rVV10": 0.216, "PBEsol": 0.238, "RPBE": 0.142}, {"member": "an A step (with a square microfacet) of Al(111)", "r²SCAN+rVV10": 0.266, "PBEsol": 0.319, "RPBE": 0.215}], "agreement": {"margin": 0.02, "all methods": {"on_each_member's_sign": {"agree": 2, "disagree": 0, "too_close_to_tell": 1}, "on_each_pair's_order": {"agree": 3, "disagree": 0}}, "PBEsol against r²SCAN+rVV10": {"on_each_member's_sign": {"agree": 3, "disagree": 0}, "on_each_pair's_order": {"agree": 3, "disagree": 0}, "mean_difference": 0.0333, "mean_absolute_difference_as_percent_of_the_mean_size": 17.8, "mean_absolute_difference_in_changes_between_members_as_percent_of_their_mean_size": 16.7}, "RPBE against r²SCAN+rVV10": {"on_each_member's_sign": {"agree": 2, "disagree": 0, "too_close_to_tell": 1}, "on_each_pair's_order": {"agree": 3, "disagree": 0}, "mean_difference": -0.0697, "mean_absolute_difference_as_percent_of_the_mean_size": 37.2, "mean_absolute_difference_in_changes_between_members_as_percent_of_their_mean_size": 17.7}}}, {"quantity": "energy at the step's foot, from the terrace, in eV", "methods_and_checks": ["Plane-wave PAW in the DFT code. Sites and paths were searched on a learned potential that was corrected to each member's first method, and were converged in every semilocal one, while any hybrid's values are single points. The steps lie only four to six rows apart, and wider terraces weren't tried. That, the slab's thinness and its k-mesh can each move a small value by a large part of itself. It is negative where the step's foot binds the adatom more strongly than the terrace does. It wasn't checked against measurements."], "members": [{"member": "a B step (with a triangular microfacet) of Al(111)", "r²SCAN+rVV10": -0.346, "PBEsol": -0.378, "RPBE": -0.255}, {"member": "a close-packed step of Al(100)", "r²SCAN+rVV10": 0.004, "PBEsol": -0.063, "RPBE": 0.031}, {"member": "an A step (with a square microfacet) of Al(111)", "r²SCAN+rVV10": -0.32, "PBEsol": -0.329, "RPBE": -0.198}], "agreement": {"margin": 0.02, "all methods": {"on_each_member's_sign": {"agree": 2, "disagree": 1}, "on_each_pair's_order": {"agree": 3, "disagree": 0}}, "PBEsol against r²SCAN+rVV10": {"on_each_member's_sign": {"agree": 2, "disagree": 0, "too_close_to_tell": 1}, "on_each_pair's_order": {"agree": 3, "disagree": 0}, "mean_difference": -0.036, "mean_absolute_difference_as_percent_of_the_mean_size": 16.1, "mean_absolute_difference_in_changes_between_members_as_percent_of_their_mean_size": 16.6}, "RPBE against r²SCAN+rVV10": {"on_each_member's_sign": {"agree": 2, "disagree": 0, "too_close_to_tell": 1}, "on_each_pair's_order": {"agree": 3, "disagree": 0}, "mean_difference": 0.08, "mean_absolute_difference_as_percent_of_the_mean_size": 35.8, "mean_absolute_difference_in_changes_between_members_as_percent_of_their_mean_size": 27.1}}}, {"quantity": "adsorption energy at the step's foot, in eV", "methods_and_checks": ["Plane-wave PAW in the DFT code. Sites and paths were searched on a learned potential that was corrected to each member's first method, and were converged in every semilocal one, while any hybrid's values are single points. The steps lie only four to six rows apart, and wider terraces weren't tried. That, the slab's thinness and its k-mesh can each move a small value by a large part of itself. An adsorption energy is from the clean slab and the free atom, and is negative where the atom binds. Against 26 measured adsorption energies of metal atoms, nearly all on metals, r²SCAN+rVV10's median error is 26% (0.53 eV; always guessing the measured median gives 15%), and it binds too strongly in 21. That misses our mark of 10%."], "members": [{"member": "a B step (with a triangular microfacet) of Al(111)", "r²SCAN+rVV10": -3.554, "PBEsol": -3.842, "RPBE": -2.99}, {"member": "a close-packed step of Al(100)", "r²SCAN+rVV10": -3.615, "PBEsol": -3.902, "RPBE": -3.036}, {"member": "an A step (with a square microfacet) of Al(111)", "r²SCAN+rVV10": -3.577, "PBEsol": -3.862, "RPBE": -3.007}], "agreement": {"margin": 0.02, "all methods": {"on_each_member's_sign": {"agree": 3, "disagree": 0}, "on_each_pair's_order": {"agree": 2, "disagree": 0, "too_close_to_tell": 1}}, "PBEsol against r²SCAN+rVV10": {"on_each_member's_sign": {"agree": 3, "disagree": 0}, "on_each_pair's_order": {"agree": 2, "disagree": 0, "too_close_to_tell": 1}, "mean_difference": -0.287, "mean_absolute_difference_as_percent_of_the_mean_size": 8.0, "mean_absolute_difference_in_changes_between_members_as_percent_of_their_mean_size": 4.9}, "RPBE against r²SCAN+rVV10": {"on_each_member's_sign": {"agree": 3, "disagree": 0}, "on_each_pair's_order": {"agree": 2, "disagree": 0, "too_close_to_tell": 1}, "mean_difference": 0.571, "mean_absolute_difference_as_percent_of_the_mean_size": 15.9, "mean_absolute_difference_in_changes_between_members_as_percent_of_their_mean_size": 24.6}}}, {"quantity": "Ehrlich–Schwoebel barrier, by exchange, in eV", "methods_and_checks": ["Plane-wave PAW in the DFT code. Sites and paths were searched on a learned potential that was corrected to each member's first method, and were converged in every semilocal one, while any hybrid's values are single points. The steps lie only four to six rows apart, and wider terraces weren't tried. That, the slab's thinness and its k-mesh can each move a small value by a large part of itself. An Ehrlich–Schwoebel barrier is the descent's saddle less that of the terrace's hop. Against 5 measured barriers along steps, r²SCAN+rVV10's median error is 35% (0.27 eV), and against 10 measured Ehrlich–Schwoebel barriers it is 0.15 eV (120% of their mean size), with 0.68 eV the worst. PBEsol's are 39% and 136%, and RPBE's 30% and 98%. Always guessing the median measured value would err by 18% and 0.05 eV (44%), so both miss our marks. It was noticed afterwards that one measured descent probably counts from a trap at the step's brink. Counted so, r²SCAN+rVV10's median error falls to 0.10 eV (85%), which still misses. Real steps have kinks, at which descent can be easier."], "members": [{"member": "a close-packed step of Al(100)", "r²SCAN+rVV10": 0.434, "PBEsol": 0.402, "RPBE": 0.408}, {"member": "an A step (with a square microfacet) of Al(111)", "r²SCAN+rVV10": 0.256, "PBEsol": 0.211, "RPBE": 0.274}], "agreement": {"margin": 0.02, "all methods": {"on_each_member's_sign": {"agree": 2, "disagree": 0}, "on_each_pair's_order": {"agree": 1, "disagree": 0}}, "PBEsol against r²SCAN+rVV10": {"on_each_member's_sign": {"agree": 2, "disagree": 0}, "on_each_pair's_order": {"agree": 1, "disagree": 0}, "mean_difference": -0.0385, "mean_absolute_difference_as_percent_of_the_mean_size": 11.2, "mean_absolute_difference_in_changes_between_members_as_percent_of_their_mean_size": 7.3}, "RPBE against r²SCAN+rVV10": {"on_each_member's_sign": {"agree": 2, "disagree": 0}, "on_each_pair's_order": {"agree": 1, "disagree": 0}, "mean_difference": -0.004, "mean_absolute_difference_as_percent_of_the_mean_size": 6.4, "mean_absolute_difference_in_changes_between_members_as_percent_of_their_mean_size": 24.7}}}]}